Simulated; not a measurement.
{"formula": "LaCuOS", "space_group": "P4/nmm", "property": "formation and cohesive energy", "units": {"formation energy": "eV per atom", "cohesive energy": "eV per atom"}, "notes": ["The measured volume is a single paper's, mostly at room temperature, and other papers' can differ from it by 1 or 2%.", "These energies are for 0 K, without zero-point motion, and without spin–orbit coupling unless their method names it.", "The starting structure is a measured one from the Crystallography Open Database, with 8 atoms in the primitive cell.", "A method without structure_from relaxed the crystal itself. Its time sums all of its runs on this crystal, with any search of magnetic orders. A method with structure_from starts from that ground state, whose runs its time leaves out, and so does one with relaxed_again_from, which then relaxes the crystal by its own method. Runs on elements and free atoms, which many crystals share, are mostly left out too. Machines differ, so like runs' times can differ severalfold. K-points are counted before symmetry."], "calculated": {"the local density approximation": [{"method": "LDA", "program": "our DFT code", "notes": ["Its PAW files were made for PBE, and in tests two programs' LDA formation energies typically differed by 0.01 eV per atom, and by 0.02 in oxides."], "values": {"formation energy": -2.232}, "volume_above_measured_percent": -7.2, "vCPU_hours": 0.041, "longest_run": "Our DFT code, LDA relaxation (8 atoms, 64 k-points, 7 steps): 10 s on 4 vCPUs (Intel Xeon)"}], "GGAs": [{"method": "BLYP", "program": "our DFT code", "values": {"formation energy": -2.1}, "volume_above_measured_percent": 7.2, "vCPU_hours": 0.042, "longest_run": "Our DFT code, BLYP single point (8 atoms, 294 k-points): 10 s on 4 vCPUs (Intel Xeon)"}, {"method": "PBE", "program": "VASP 6.6.1", "values": {"formation energy": -2.046}, "volume_above_measured_percent": 0.4}, {"method": "PBE", "program": "our DFT code", "values": {"formation energy": -2.042}, "volume_above_measured_percent": 0.5, "vCPU_hours": 0.038, "longest_run": "Our DFT code, PBE relaxation (8 atoms, 64 k-points, 6 steps): 8 s on 4 vCPUs (Intel Xeon)"}, {"method": "PBEsol", "program": "our DFT code", "values": {"formation energy": -2.105}, "volume_above_measured_percent": -4.5, "vCPU_hours": 0.042, "longest_run": "Our DFT code, PBEsol relaxation (8 atoms, 64 k-points, 6 steps): 11 s on 4 vCPUs (Intel Xeon)"}, {"method": "PBEsol", "program": "VASP 6.6.1", "values": {"formation energy": -2.112}, "volume_above_measured_percent": -4.5}, {"method": "revPBE", "program": "our DFT code", "values": {"formation energy": -1.946}, "volume_above_measured_percent": 3.1, "vCPU_hours": 0.037, "longest_run": "Our DFT code, revPBE single point (8 atoms, 64 k-points, spin-polarised): 9 s on 4 vCPUs (Intel Xeon)"}, {"method": "RPBE", "program": "our DFT code", "values": {"formation energy": -1.936}, "volume_above_measured_percent": 4.1, "vCPU_hours": 0.046, "longest_run": "Our DFT code, RPBE relaxation (8 atoms, 64 k-points, 7 steps): 11 s on 4 vCPUs (Intel Xeon)"}], "GGAs with dispersion forces": [{"method": "BEEF-vdW", "program": "VASP 6.6.1", "values": {"formation energy": -2.073}, "volume_above_measured_percent": 2.3}, {"method": "optB86b-vdW", "program": "VASP 6.6.1", "values": {"formation energy": -2.179}, "volume_above_measured_percent": -2.2}, {"method": "optB88-vdW", "program": "VASP 6.6.1", "values": {"formation energy": -2.226}, "volume_above_measured_percent": -0.1}, {"method": "PBE+D3", "program": "our DFT code", "values": {"formation energy": -2.101}, "volume_above_measured_percent": -3.6, "vCPU_hours": 0.041, "longest_run": "Our DFT code, PBE+D3 single point (8 atoms, 294 k-points): 9 s on 4 vCPUs (Intel Xeon)"}, {"method": "rev-vdW-DF2", "program": "VASP 6.6.1", "values": {"formation energy": -2.174}, "volume_above_measured_percent": -1.8}, {"method": "revPBE+D3", "program": "our DFT code", "values": {"formation energy": -2.069}, "volume_above_measured_percent": -4.9, "vCPU_hours": 0.038, "longest_run": "Our DFT code, revPBE+D3 single point with band energies (8 atoms, 64 k-points, bands at 63 k-points): 9 s on 4 vCPUs (Intel Xeon)"}, {"method": "rVV10", "program": "VASP 6.6.1", "values": {"formation energy": -2.149}, "volume_above_measured_percent": 2.3}, {"method": "vdW-DF-cx", "program": "VASP 6.6.1", "values": {"formation energy": -2.155}, "volume_above_measured_percent": -3.9}, {"method": "vdW-DF2", "program": "VASP 6.6.1", "values": {"formation energy": -2.23}, "volume_above_measured_percent": 9.6}, {"method": "vdW-DF3-opt2", "program": "VASP 6.6.1", "values": {"formation energy": -2.192}, "volume_above_measured_percent": -2.4}], "meta-GGAs": [{"method": "LAK", "program": "VASP 6.6.1", "values": {"formation energy": -2.264}, "volume_above_measured_percent": 3.7, "notes_on_the_results": {"notes": ["Its formation energy is from double hcp La (space group P6_3/mmc, antiferromagnetic in LAK, unlike the real metal), fcc Cu (space group Fm-3m), O₂ molecules and orthorhombic S₈ (space group Fddd)."]}}, {"method": "MS2", "program": "VASP 6.6.1", "values": {"formation energy": -2.104}, "volume_above_measured_percent": -2.5}, {"method": "revTPSS", "program": "VASP 6.6.1", "notes": ["In our tests this functional took one or more elements, which it isn't run on, to energies that seem too low by over 0.1 eV per atom. A compound could do the same."], "values": {"formation energy": -2.057}, "volume_above_measured_percent": -2.8}, {"method": "r²SCAN", "program": "our DFT code", "values": {"formation energy": -2.267, "cohesive energy": 5.67}, "volume_above_measured_percent": -0.6, "vCPU_hours": 0.043, "longest_run": "Our DFT code, r²SCAN relaxation (8 atoms, 64 k-points, 5 steps): 8 s on 4 vCPUs (Intel Xeon)"}, {"method": "r²SCAN", "program": "VASP 6.6.1", "values": {"formation energy": -2.279, "cohesive energy": 5.67}, "volume_above_measured_percent": -0.9}, {"method": "r²SCAN", "program": "ABINIT 10.8.3", "notes": ["With this program's PAW files, the formation energies of some oxides, nitrides and fluorides lay 0.04 to 0.07 eV per atom from another program's in tests."], "values": {"formation energy": -2.25}, "volume_above_measured_percent": 0.0}, {"method": "r²SCAN+D3", "program": "our DFT code", "values": {"formation energy": -2.291}, "volume_above_measured_percent": -2.4, "vCPU_hours": 0.047, "longest_run": "Our DFT code, r²SCAN+D3 single point with band energies (8 atoms, 64 k-points, bands at 63 k-points): 11 s on 4 vCPUs (Intel Xeon)"}, {"method": "r²SCAN+D4", "program": "our DFT code", "values": {"formation energy": -2.298}, "volume_above_measured_percent": -1.8, "vCPU_hours": 0.056, "longest_run": "Our DFT code, r²SCAN+D4 single point (8 atoms, 64 k-points, spin-polarised): 13 s on 4 vCPUs (Intel Xeon)"}, {"method": "r²SCAN+rVV10", "program": "our DFT code", "values": {"formation energy": -2.301, "cohesive energy": 5.87}, "volume_above_measured_percent": -2.1, "vCPU_hours": 0.051, "longest_run": "Our DFT code, r²SCAN+rVV10 relaxation (8 atoms, 64 k-points, 6 steps): 13 s on 4 vCPUs (Intel Xeon)"}, {"method": "SCAN", "program": "VASP 6.6.1", "values": {"formation energy": -2.287}, "volume_above_measured_percent": -1.5}], "hybrid functionals": [{"method": "B3LYP", "program": "our DFT code", "values": {"formation energy": -2.291}, "volume_above_measured_percent": 5.4, "vCPU_hours": 0.28, "longest_run": "Our DFT code, B3LYP relaxation (8 atoms, 75 k-points, 6 steps): 36 s on 16 vCPUs (Intel Xeon)"}, {"method": "HSE06", "program": "our DFT code", "values": {"formation energy": -2.222}, "volume_above_measured_percent": -0.1, "vCPU_hours": 0.43, "longest_run": "Our DFT code, HSE06 relaxation (8 atoms, 75 k-points, 6 steps): 68 s on 16 vCPUs (Intel Xeon)"}, {"method": "HSE06+D3", "program": "our DFT code", "values": {"formation energy": -2.292}, "volume_above_measured_percent": -5.4, "vCPU_hours": 0.4, "longest_run": "Our DFT code, HSE06+D3 relaxation (8 atoms, 75 k-points, 6 steps): 62 s on 16 vCPUs (Intel Xeon)"}, {"method": "HSEsol", "program": "our DFT code", "values": {"formation energy": -2.276}, "volume_above_measured_percent": -3.5, "vCPU_hours": 0.88, "longest_run": "Our DFT code, HSEsol relaxation (8 atoms, 75 k-points, 7 steps): 2.7 min on 16 vCPUs (AMD EPYC)"}, {"method": "PBE0", "program": "our DFT code", "values": {"formation energy": -2.251}, "volume_above_measured_percent": -0.2, "vCPU_hours": 0.41, "longest_run": "Our DFT code, PBE0 relaxation (8 atoms, 75 k-points, 5 steps): 44 s on 16 vCPUs (Intel Xeon)"}, {"method": "r²SCAN0", "program": "our DFT code", "values": {"formation energy": -2.406}, "volume_above_measured_percent": -0.4, "vCPU_hours": 0.29, "longest_run": "Our DFT code, r²SCAN0 single point with band energies (8 atoms, 64 k-points, bands at 1 k-point): 26 s on 16 vCPUs (Intel Xeon)"}, {"method": "r²SCANh", "program": "our DFT code", "values": {"formation energy": -2.325}, "volume_above_measured_percent": -0.6, "vCPU_hours": 0.2, "longest_run": "Our DFT code, r²SCANh relaxation (8 atoms, 75 k-points, 4 steps): 19 s on 16 vCPUs (AMD EPYC)"}]}, "without_a_value": [{"methods": ["AM05 in VASP"], "why": "It ran, and gave no value of this that we count. Its report says: Elemental O couldn't be calculated in AM05, so there is no formation energy."}, {"methods": ["r²SCAN-L in VASP"], "why": "Our set-up doesn't run it."}, {"methods": ["OFR2 in VASP"], "why": "Our set-up doesn't run it."}]}